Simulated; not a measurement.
{"material": "amorphous SiO₂/largely crystalline HfO₂ with an oxide layer of 75% Y and 25% Sr", "family": "dipole layers between amorphous silica and largely crystalline hafnia", "design": {"dopant": "Sr", "codopant": "Y", "share": 75}, "added_cations_1e14_per_cm2": {"Sr": 1.81, "Y": 5.44}, "method": "Learned potentials made this structure. NEP89 quenched the two films, and PET-MAD relaxed them, and then, with every mass set to 25 u, melted the middle of the stack at 5000 K, held it at 3200 K for 4.5 ps, cooled it to 1400 K in 9 ps and then to 100 K, and relaxed it. r²SCAN at 500 eV (PAW, Γ point, dipole correction) then relaxed it for up to 12 steps, towards 0.12 eV/Å. Atoms tagged 0 stayed where the potentials put them, and those tagged 2 moved as one body. The undoped stacks' and crystalline oxides' values were calculated beforehand in the DFT code, with the same PAW files. A threshold shift is the vacuum step of a blank, which is the same stack with a layer of HfO₂, less this stack's.", "check_against_measurements": "This method missed its check: for six elements, differences between mean shifts were 0.32 V off, where 0.25 was allowed and predicting no change gives 0.44. That supports a large change's direction, and not its size. The other quantities are unchecked. Measured with Sr alone, in other stacks: the most negative of five caps of unknown dose (Kirsch et al., Applied Physics Letters, 2008), whose shifts were 0.25 to 0.6 V in size (Sivasubramani et al., VLSI Symposium 2007). Measured with Y alone, in other stacks: −0.14 V for 0.1 nm of its oxide, and −0.22 V for 0.7 nm (Zheng et al., IEEE Transactions on Electron Devices, 2022).", "limits": "There is no silicon channel, gate metal or fixed charge, and the layer was put at the interface by hand. The potentials have no explicit long-range electrostatics. PET-MAD's energies favour large dipoles more than r²SCAN's do, so it probably exaggerates differences between layers. The slab's free faces can set its gap. The melt's height is fixed by an assumed volume for each oxide, which the added thickness mostly repeats.", "note": "This is one small glass. Its step scatters from glass to glass by 0.6 to 1.2 V, depending on the layer, so only the mean of many is a prediction. A state's shares are as the DFT code divides it among the atoms, and another division would give other shares.", "zero_of_the_shifts": "The blank only adds HfO₂ to HfO₂, which should shift nothing, yet its vacuum step lies 0.26 ± 0.05 V from that of the stack with no layer, for an unknown cause. So the zero of these shifts is unsure by about that much, and those from the blank were mostly more negative than the measured ones.", "threshold_shift_of_all_cells_V": {"mean": -0.587, "standard_error": 0.08, "cells": 128, "mean_from_the_stack_with_no_layer": -0.322}, "r2SCAN": {"vacuum_step_hafnia_less_silica_eV": -0.632, "slab_gap_eV": 4.215, "highest_filled_state_shares": {"Si": 0.0, "O": 0.95, "Hf": 0.04, "Y": 0.0, "Sr": 0.0}, "lowest_empty_state_shares": {"Si": 0.03, "O": 0.46, "Hf": 0.43, "Y": 0.07, "Sr": 0.01}, "threshold_shift_V": -1.152, "largest_force_left_eV_per_angstrom": 0.039, "dopants": {"Sr": {"effective_coordination_number": 4.33, "oxygen_bond_angstrom": 2.479, "share_of_its_oxygens_on_Si": 0.33, "share_of_its_oxygens_on_Hf": 0.67}, "Y": {"effective_coordination_number": 5.04, "oxygen_bond_angstrom": 2.255, "share_of_its_oxygens_on_Si": 0.46, "share_of_its_oxygens_on_Hf": 0.64}}, "Si_O_Si_bridges": 40, "oxygens_on_one_Si": 17, "O_O_bonds": 0}, "structure_from_the_learned_potentials": {"cell_angstrom": [10.5, 10.5, 29.0], "elements": "Si Si Si O O Si O Si O O O O O Si O Si O Si O O O Si O O Si O O O O O Si Si Si O Si Si O Si O O O O Si O Si O O O O O Si Si O O O Si Si O O O Si O O Si O O O O O O O O O O Hf O Hf Hf Hf O O Hf O O O O O O Hf Hf O Hf Hf O O Hf Hf O O Hf Hf Hf O O O Hf O Hf O Hf Hf O O O O O Hf O O Hf O O O O O O O O O O Hf O O O O O Hf O O Hf O O O Hf Y O O O O O Y Sr Y O Y O O Sr O Y O O Y", "tags": "0111111110000101010111011111001000110011111001111100000000010000100101112111222211211221122121221212212121112212111211221111212112112221212222211111111111111111111", "positions_angstrom": [[6.223, 4.49, 6.402], [6.326, 4.5, 9.478], [8.309, 2.382, 10.554], [4.341, 9.784, 12.686], [8.564, 5.134, 13.246], [1.252, 5.784, 10.821], [0.802, 4.89, 9.529], [1.387, 1.105, 13.897], [0.239, 5.716, 12.066], [4.187, 0.811, 5.751], [7.568, 8.087, 5.853], [6.368, 3.982, 7.93], [7.666, 4.291, 5.654], [4.292, 5.695, 10.977], [9.73, 7.758, 7.334], [4.673, 9.018, 14.115], [4.166, 2.169, 7.946], [9.648, 6.373, 13.135], [9.373, 4.705, 7.588], [8.793, 2.062, 12.036], [4.72, 10.081, 15.352], [3.214, 6.872, 15.786], [4.89, 8.663, 6.206], [2.572, 5.425, 15.441], [6.03, 5.887, 16.518], [4.65, 7.189, 10.346], [6.918, 6.014, 9.908], [6.668, 8.972, 10.394], [3.679, 10.112, 8.045], [10.27, 10.38, 7.062], [7.211, 10.148, 9.295], [9.988, 9.17, 8.076], [6.169, 7.696, 6.662], [6.127, 0.39, 8.227], [6.16, 7.486, 9.808], [3.438, 0.128, 11.641], [9.416, 6.224, 5.305], [9.2, 7.764, 5.799], [9.478, 3.008, 9.623], [2.738, 5.304, 11.322], [5.097, 5.524, 12.338], [1.464, 7.303, 10.421], [1.183, 8.876, 10.289], [8.571, 9.499, 8.753], [10.389, 3.931, 8.601], [4.751, 4.602, 9.861], [7.756, 0.84, 10.248], [7.05, 3.398, 10.401], [2.459, 9.649, 10.854], [10.355, 9.393, 10.996], [9.216, 4.729, 5.958], [3.746, 9.859, 6.425], [6.428, 7.874, 8.286], [5.076, 3.48, 5.796], [2.205, 9.547, 5.884], [0.645, 10.102, 5.728], [0.906, 2.618, 6.059], [0.977, 9.071, 8.696], [0.717, 1.18, 5.257], [10.466, 0.442, 13.506], [3.995, 2.358, 6.325], [5.842, 6.102, 6.364], [2.51, 2.918, 5.933], [4.596, 0.791, 8.708], [6.145, 8.413, 13.972], [0.59, 2.769, 7.679], [10.373, 3.712, 5.382], [2.597, 2.412, 18.111], [10.183, 8.895, 5.033], [3.522, 7.867, 14.488], [8.778, 7.693, 12.727], [2.552, 1.125, 12.65], [9.816, 4.676, 22.144], [8.028, 8.202, 19.819], [6.221, 1.019, 19.391], [6.025, 9.578, 18.834], [1.067, 0.541, 22.437], [6.316, 8.449, 23.534], [2.812, 3.203, 23.537], [6.316, 9.923, 22.145], [1.176, 5.65, 20.3], [9.638, 1.643, 19.412], [6.315, 1.951, 21.952], [0.983, 0.339, 20.355], [5.093, 1.37, 17.601], [4.564, 1.906, 23.909], [1.066, 1.911, 23.91], [5.117, 5.811, 20.293], [4.383, 3.32, 17.599], [9.816, 3.205, 23.537], [2.817, 9.926, 22.151], [9.678, 9.103, 20.056], [6.313, 3.202, 23.536], [10.142, 2.375, 17.536], [1.066, 7.159, 23.91], [9.819, 8.454, 23.538], [6.006, 7.746, 19.748], [2.816, 1.953, 21.951], [3.179, 4.875, 18.391], [4.566, 0.539, 22.436], [4.563, 5.788, 22.43], [2.224, 6.656, 18.814], [6.319, 7.2, 21.947], [0.429, 3.191, 19.879], [8.062, 1.906, 23.908], [9.448, 6.249, 16.395], [8.544, 5.01, 17.895], [2.762, 9.776, 19.801], [8.067, 7.156, 23.903], [1.065, 5.793, 22.434], [6.638, 4.726, 19.402], [1.062, 4.353, 23.963], [2.181, 7.57, 16.871], [8.31, 3.239, 19.576], [3.71, 8.013, 19.489], [4.564, 4.348, 23.958], [8.344, 3.036, 16.944], [6.193, 4.322, 17.295], [9.822, 1.956, 21.953], [2.816, 8.452, 23.536], [2.623, 10.185, 17.884], [4.337, 0.456, 20.315], [1.87, 0.318, 15.275], [8.176, 0.436, 20.363], [8.064, 4.349, 23.959], [3.603, 2.684, 15.793], [9.818, 9.926, 22.15], [8.14, 5.688, 20.385], [10.31, 6.615, 14.581], [6.315, 4.673, 22.144], [9.816, 4.851, 19.527], [9.813, 10.263, 18.431], [4.567, 7.154, 23.903], [2.814, 7.203, 21.95], [9.826, 7.205, 21.951], [0.483, 5.622, 17.835], [8.065, 5.788, 22.432], [0.986, 8.323, 19.296], [2.813, 4.676, 22.148], [8.066, 0.538, 22.437], [4.568, 9.596, 23.961], [8.064, 9.598, 23.962], [1.068, 9.602, 23.967], [3.56, 0.737, 16.464], [0.742, 9.352, 16.968], [7.436, 6.535, 15.876], [1.144, 2.683, 14.298], [9.758, 4.222, 15.756], [9.484, 8.192, 16.767], [4.322, 0.818, 10.366], [8.956, 9.965, 12.328], [7.37, 9.55, 16.793], [1.309, 3.716, 16.528], [6.405, 6.544, 18.215], [6.714, 6.339, 13.616], [5.318, 3.08, 19.469], [7.662, 1.371, 17.969], [3.682, 4.114, 13.807], [5.57, 5.167, 15.043], [2.515, 3.375, 20.09], [4.622, 6.794, 16.627], [8.062, 2.194, 15.216], [9.391, 3.107, 13.853]]}, "structure_after_r2SCAN": {"cell_angstrom": [10.5, 10.5, 29.0], "elements": "Si Si Si O O Si O Si O O O O O Si O Si O Si O O O Si O O Si O O O O O Si Si Si O Si Si O Si O O O O Si O Si O O O O O Si Si O O O Si Si O O O Si O O Si O O O O O O O O O O Hf O Hf Hf Hf O O Hf O O O O O O Hf Hf O Hf Hf O O Hf Hf O O Hf Hf Hf O O O Hf O Hf O Hf Hf O O O O O Hf O O Hf O O O O O O O O O O Hf O O O O O Hf O O Hf O O O Hf Y O O O O O Y Sr Y O Y O O Sr O Y O O Y", "tags": "0111111110000101010111011111001000110011111001111100000000010000100101112111222211211221122121221212212121112212111211221111212112112221212222211111111111111111111", "positions_angstrom": [[6.223, 4.49, 6.402], [6.365, 4.522, 9.479], [8.339, 2.396, 10.572], [4.538, 9.911, 12.567], [8.673, 5.214, 13.23], [1.287, 5.779, 10.752], [0.883, 4.904, 9.432], [1.57, 1.174, 13.864], [0.284, 5.498, 11.974], [4.187, 0.811, 5.751], [7.568, 8.087, 5.853], [6.368, 3.982, 7.93], [7.666, 4.291, 5.654], [4.353, 5.778, 10.936], [9.73, 7.758, 7.334], [5.055, 9.183, 13.936], [4.166, 2.169, 7.946], [9.813, 6.381, 13.004], [9.373, 4.705, 7.588], [8.834, 2.057, 12.048], [5.093, 10.239, 15.167], [3.641, 7.025, 15.642], [4.89, 8.663, 6.206], [2.976, 5.581, 15.327], [6.426, 6.106, 16.417], [4.664, 7.243, 10.259], [6.96, 6.042, 9.899], [6.684, 9.002, 10.383], [3.679, 10.112, 8.045], [10.27, 10.38, 7.062], [7.225, 10.177, 9.299], [9.988, 9.17, 8.076], [6.169, 7.696, 6.662], [6.127, 0.39, 8.227], [6.2, 7.52, 9.805], [3.504, 0.123, 11.571], [9.416, 6.224, 5.305], [9.2, 7.764, 5.799], [9.516, 3.048, 9.663], [2.798, 5.413, 11.256], [5.213, 5.675, 12.272], [1.273, 7.338, 10.492], [1.209, 8.933, 10.297], [8.571, 9.499, 8.753], [10.389, 3.931, 8.601], [4.797, 4.627, 9.872], [7.772, 0.894, 10.204], [7.092, 3.432, 10.416], [2.596, 9.54, 10.82], [10.476, 9.648, 11.002], [9.216, 4.729, 5.958], [3.746, 9.859, 6.425], [6.428, 7.874, 8.286], [5.076, 3.48, 5.796], [2.205, 9.547, 5.884], [0.645, 10.102, 5.728], [0.906, 2.618, 6.059], [0.977, 9.071, 8.696], [0.717, 1.18, 5.257], [10.603, 0.523, 13.62], [3.995, 2.358, 6.325], [5.842, 6.102, 6.364], [2.51, 2.918, 5.933], [4.596, 0.791, 8.708], [6.55, 8.668, 13.654], [0.59, 2.769, 7.679], [10.373, 3.712, 5.382], [3.006, 2.695, 17.933], [10.183, 8.895, 5.033], [3.996, 7.96, 14.321], [8.988, 7.698, 12.535], [2.594, 1.106, 12.532], [10.261, 4.97, 21.969], [8.507, 8.48, 19.519], [6.608, 1.296, 19.25], [6.436, 9.843, 18.734], [1.512, 0.835, 22.262], [6.761, 8.743, 23.359], [3.257, 3.496, 23.361], [6.761, 10.217, 21.97], [1.616, 5.918, 20.125], [10.072, 1.898, 19.251], [6.76, 2.244, 21.776], [1.401, 0.598, 20.179], [5.495, 1.61, 17.443], [5.009, 2.2, 23.734], [1.511, 2.205, 23.734], [5.534, 6.085, 20.15], [4.786, 3.557, 17.374], [10.261, 3.498, 23.362], [3.262, 10.22, 21.976], [10.139, 9.359, 19.912], [6.758, 3.495, 23.361], [10.516, 2.596, 17.369], [1.511, 7.453, 23.735], [10.264, 8.748, 23.363], [6.445, 8.001, 19.592], [3.261, 2.247, 21.776], [3.656, 5.135, 18.253], [5.01, 0.833, 22.261], [5.008, 6.081, 22.255], [2.688, 6.89, 18.636], [6.764, 7.493, 21.772], [0.876, 3.449, 19.672], [8.507, 2.2, 23.733], [9.829, 6.434, 16.224], [8.96, 5.253, 17.756], [3.195, 10.004, 19.661], [8.512, 7.45, 23.728], [1.51, 6.086, 22.259], [7.048, 4.965, 19.287], [1.507, 4.647, 23.788], [2.61, 7.774, 16.694], [8.741, 3.503, 19.452], [4.16, 8.258, 19.316], [5.009, 4.641, 23.782], [8.694, 3.291, 16.818], [6.633, 4.544, 17.19], [10.267, 2.249, 21.778], [3.262, 8.745, 23.361], [3.074, 10.427, 17.758], [4.747, 0.731, 20.155], [2.217, 0.448, 15.198], [8.628, 0.683, 20.205], [8.509, 4.642, 23.784], [4.002, 2.822, 15.613], [10.263, 10.22, 21.975], [8.56, 5.974, 20.217], [10.608, 6.708, 14.356], [6.76, 4.967, 21.969], [10.252, 5.106, 19.372], [10.23, 10.486, 18.246], [5.012, 7.448, 23.728], [3.26, 7.497, 21.774], [10.271, 7.499, 21.775], [0.901, 5.83, 17.656], [8.51, 6.082, 22.257], [1.444, 8.578, 19.137], [3.258, 4.969, 21.973], [8.51, 0.831, 22.262], [5.013, 9.89, 23.786], [8.509, 9.892, 23.787], [1.513, 9.895, 23.791], [4.004, 0.912, 16.297], [1.203, 9.56, 16.843], [7.799, 6.744, 15.716], [1.402, 2.772, 14.198], [10.093, 4.406, 15.597], [9.98, 8.371, 16.545], [4.329, 0.872, 10.327], [9.081, 10.004, 12.422], [8.031, 9.763, 16.92], [1.633, 3.882, 16.397], [6.832, 6.776, 18.08], [6.908, 6.5, 13.49], [5.692, 3.33, 19.299], [8.071, 1.629, 17.866], [3.959, 4.18, 13.69], [5.876, 5.325, 14.99], [2.978, 3.65, 19.908], [5.021, 7.008, 16.531], [8.304, 2.446, 15.124], [9.649, 3.233, 13.728]]}, "run_times": ["melt and quench of 2 cells with the learned potential PET-MAD, 64 runs (163 atoms): 2,223 to 6,086 s each on 4 vCPUs (AMD EPYC, Intel Xeon).", "r²SCAN relaxation, 128 runs (163 atoms): 107 to 1,267 s each on 16 vCPUs (AMD EPYC, Intel Xeon).", "HSE06 single point, 4 runs (163 atoms): 440 to 743 s each on 16 vCPUs (AMD EPYC)."]}